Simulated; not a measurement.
{"formula": "V6InSb", "space_group": "Pm-3", "property": "Mössbauer parameters", "of": {"nucleus": "121Sb"}, "method": {"name": "r²SCAN", "program": "dft", "known_error": "In our tests its isomer shifts missed 16 measured ones by 0.5 mm/s on average, and its quadrupole couplings missed 83 measured ones of various elements, three of them Sb's, by 10% in the median."}, "notes": ["The parameters are for atoms at rest. Velocities are for the γ ray of 37.13 keV. The coupling is eQVzz, for the ground level's tabulated quadrupole moment Q of −543 mb (Stone, IAEA, INDC(NDS)-0833, 2021).", "The hyperfine field rests on the calculated magnetic order, leaves out its orbital and dipolar parts, and isn't given as a value. At Sb in Pd₂MnSb it was 15% too large (Phys. Rev. C 13, OSTI 7362589).", "The isomer shift is against InSb, from the density at the nucleus by a straight line that is fitted to the measured shifts of 16 sites. In our tests that line put InSb itself at +0.47 mm/s, and not at zero. How well it ranks similar crystals hasn't been tested.", "Spin–orbit coupling is left out, which can move the gradients at and beside In and Sb. In our tests it moved some heavy elements' by next to nothing, and Bi's in Bi₂Se₃ by over half.", "The gradients are those of the magnetic state, whose order, uneven filling of the orbitals or slight distortion can give a site a gradient or an asymmetry that the structure's symmetry forbids.", "The remaining notes are on the crystal's structure and ground state.", "r²SCAN can give a metal moments that are too large, or that the real one lacks, and can choose the wrong order.", "r²SCAN's large moments on V made several metals' volumes over 5% too large in our tests."], "caution": "The crystal's structure or ground state is in some doubt; see the notes after the results.", "values": {"sites": {"Sb": {"isomer_shift_mm_per_s": 3.16, "quadrupole_coupling_mm_per_s": -1.39, "Vzz_1e21_V_per_m2": 3.17, "asymmetry": 0, "Vzz_axis": "along ⟨111⟩", "contact_hyperfine_field_T": null}}}, "structure": {"cell": {"a": 5.021}, "sites": [["V", "6f", 0.2518, 0, 0.5], ["In", "1a", 0, 0, 0], ["Sb", "1b", 0.5, 0.5, 0.5]], "relaxed_in": "r²SCAN", "starting_structure": "a guess, made by putting other elements into a known structure and scaling its cell"}, "ground_state": {"method": "r²SCAN", "program": "dft", "energy_above_hull_meV_per_atom": 38, "magnetic_order": "antiferromagnetic"}, "notes_on_the_results": {"notes": ["At Sb the calculation gives a contact hyperfine field of zero.", "By Löwdin's projections, Sb's valence shell holds 1.50 s and 3.88 p electrons, of which the p orbital along the axis of Vzz holds 1.29 electrons, and the two across it 1.29 each on average. These counts move charge from anions to cations, so they compare only between sites with like neighbours, and to about 0.03 electron. In our tests an imbalance of under 0.2 electron followed the gradient poorly. In a few test crystals an s electron was worth about −19 mm/s of shift, and a p electron +1.", "The structure's symmetry would allow no gradient at Sb, but the magnetic order, or a distortion too slight to be shown, breaks that symmetry.", "The remaining notes are on the crystal's structure and ground state.", "In its magnetic order, a distortion strains the crystal by up to 0.3% and shifts atoms by up to 0.04 Å, which is averaged out in the structure that is given."]}, "run_times": {"this_property": ["r²SCAN single point with electric field gradients, 2 runs (8 atoms, spin-polarised): 89 s (1,458 k-points) and 3.3 min (3,456 k-points) on 16 vCPUs (AMD EPYC).", "r²SCAN single point (8 atoms, 686 k-points, spin-polarised): 50 s on 16 vCPUs (AMD EPYC).", "Together these used 90 vCPU-minutes."]}}